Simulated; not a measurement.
{"step": "Ir(hfac)(CO)2* → Ir(CF3C(O)CC(CF3)O)(CO)2* + H*", "covered_by": "O*, 14 in the cell, or 7.7 a nm²", "abbreviations": {"hfac": "hexafluoroacetylacetonate, C5HO2F6"}, "face": "Ir(211)", "about": "Part of a network of reactions for the thermal atomic layer deposition of Ir on itself. The slab was cut from the crystal at rev-vdW-DF2's lattice (a = 3.859 Å), and is 8.5 Å thick, with its lowest 50% of atoms held. It has (111) terraces three atoms wide, between (100) steps. In rev-vdW-DF2's tests of this slab with Cl, CO and an adatom, a finer k-mesh than the energies' moved an energy of adsorption by up to 0.008 eV (0.4%), a wider cell (where the site was the same) by 0.009 eV (0.5%), and more held layers by 0.02 eV (1.2%), where the percentages are of those energies' mean size.", "method": "Plane-wave PAW DFT in our DFT code. rev-vdW-DF2 made the structures and vibrations, from starts that learned potentials proposed, and r²SCAN+rVV10, optB88-vdW and RPBE are single points on those structures. optB88-vdW is close kin to rev-vdW-DF2, so their agreement shows little. RPBE has no dispersion, so it binds large fragments too weakly, to the slab and to each other. A star marks what is adsorbed. Energies are electronic, with no zero-point energy unless they say so. PET-MAD ran with D3 dispersion. The slab is Ir120, with its lowest 60 atoms held, in a cell of 1.82 nm² by 27.5 Å, with a dipole correction. Its k-mesh is 2×2 shifted for structures and 2×2 shifted for energies, which are extrapolated from a Gaussian smearing of 0.2 eV. Each energy had a search for lower electronic states. rev-vdW-DF2's also tested for a magnet, and the other methods have spin only where it found one. In a bond or a structure the slab's atoms are marked (s) and the layer's (l), and z is from the slab's highest atom under the layer alone. Atoms count as bonded within 1.22 times the sum of their covalent radii plus 0.1 Å, and hollows of different stacking aren't told apart. Wavenumbers are with the slab held still, so by the reduced mass the stretch of a bond to one of its atoms is too low, by up to about half where that atom is much the lighter. The layer is held still too, so the stretch of a heavy atom's bond to one of its light atoms can be several times too low. The layer's copies are spectators, and whatever the equation names is added to them. Every structure has that same count, which stay whole on the slab but are arranged anew, and its energy is taken against the layer alone, as its own search arranged it, which needn't be the lowest way. What is added can squeeze the spectators into the rest of a small cell, which can cost more than on a wide face at this coverage. Only a metal atom that is added, bare or in a complex, may bond to spectators, and not if one of its ligands is their like. Any other bond to one counts as another species, and so as another step. Whether such a layer would form, or last at a process's temperature, isn't tested here. Each reactant and product is at its lowest found, in a cell of its own with the whole layer. But Ir(hfac)(CO)2* was sought by landing the free molecule, so a lower form may lie behind a barrier. A path may pass through such a form, and the values still count from the given one.", "the_layer_alone_in_rev-vdW-DF2": {"copies_by_their_bonds": {"O to 2 Ir": 10, "O to 3 Ir": 4}}, "search": "The learned potential PET-MAD began 18 scans and 40 guesses with the bonds half made, tried tops in 112 further arrangements of the spectators, and refined the lowest. Another search began from a low pose of Ir(hfac)(CO)2* that DFT had relaxed, and DFT also tried pulling that apart. DFT tried only the lowest few paths, and a lower one may exist. Moves between sites, of the spectators too, are taken to be faster than the step.", "known_errors": ["Against 15 barriers of small molecules on Ru, Rh, Ir and NiAl, derived from measurements (three are those of functionals that match molecular beams, one of them RPBE), the mean absolute error was 0.41 eV (46% of the mean size) in rev-vdW-DF2, 0.50 (55%) in r²SCAN+rVV10, 0.35 (39%) in optB88-vdW and 0.16 (18%) in RPBE. On average rev-vdW-DF2 put the 7 from the gas 0.56 eV (77%) too low, the 5 splittings on the surface 0.29 eV (31%) too low and the 3 recombinations 0.28 eV (22%) too high. In rev-vdW-DF2, 29 differences between them of over 0.2 eV (0.87 on average) were 58% off, and 86% had the right sign. So rev-vdW-DF2 missed our pass mark (0.2 eV and 25%, with differences under 50% off and 85% right in sign). RPBE met it. Trends between faces are barely tested. No measured case had a halogen, a precursor or a large ligand, or was on Mo or a silicide.", "In all 26 whole reactions that were checked against tabulated enthalpies (of metal halides, carbonyls and RuO₄), all four methods put the way from the gaseous precursor to the film too far uphill, by a mean 1.6 to 1.9 eV a molecule (47% to 57% of the mean size). Their spread doesn't show this error, and how it's shared among the steps is unknown.", "That check is of clean faces. Among spectators only two values were checked, water's binding among O on Ru and CO's barrier to burning among O on Rh (with 0.44 of a layer, against the measured 0.5), and the mean absolute error was 0.18 eV (20% of the mean size) in rev-vdW-DF2, 0.33 (37%) in r²SCAN+rVV10, 0.18 (21%) in optB88-vdW and 0.27 (30%) in RPBE. These are too few for a pass.", "A lower arrangement may exist. A fragment that is no step's reactant has seldom had such a start.", "Of 161 random states and tops on covered faces, a search twice as long from another seed found one lower by over 0.1 eV for 29 (18%), by 1.12 eV at most, and only a higher one for 25. It found one for 1 of the 2 that had none.", "In 14 random cases with no spin in the narrower cells, VASP's r²SCAN+rVV10 gave the saddles' heights over their two ends within 0.008 eV of this program's on average (1.0% of their mean size), and 0.04 eV at worst."], "outcome": "The top is a saddle that was converged on DFT's forces, with a negative curvature along its mode. DFT relaxations from its two sides gave the structures before and after it. Those could stop at 0.05 eV/Å, so either may be a shelf and no true minimum.", "top_above_the_reactants_eV": {"covered": {"rev-vdW-DF2": 2.23, "r²SCAN+rVV10": 1.97, "optB88-vdW": 2.53, "RPBE": 3.34, "range": "1.37 eV, 54% of their mean size (0.56 eV without RPBE)"}, "clean": {"rev-vdW-DF2": 1.58, "r²SCAN+rVV10": 1.57, "optB88-vdW": 1.64, "RPBE": 1.69}}, "top_above_the_free_molecule_eV": {"covered": {"rev-vdW-DF2": 0.83, "r²SCAN+rVV10": -0.04, "optB88-vdW": 0.89, "RPBE": 4.35, "range": "4.39 eV, 287% of their mean size (0.93 eV without RPBE)", "signs": "differ"}, "clean": {"rev-vdW-DF2": -2.62, "r²SCAN+rVV10": -3.44, "optB88-vdW": -2.48, "RPBE": 0.05}}, "rise_of_the_top_from_the_clean_face_eV": {"rev-vdW-DF2": 3.45, "r²SCAN+rVV10": 3.4, "optB88-vdW": 3.38, "RPBE": 4.3, "range": "0.92 eV, 25% of their mean size (0.07 eV without RPBE)", "signs": "agree"}, "entrance": "PET-MAD pressed the molecule through the layer onto the slab and lifted it off in several ways, and DFT relaxed only the highest point of the lowest one or two, with the height of its centre held and springs that keep its bonds from stretching far, which can raise it. A point whose layer then moved by over 0.8 Å is passed over, so the easiest way in may be lower. It lay 3.8 Å from the slab, and at -0.30 eV against the free molecule in rev-vdW-DF2. So no clear barrier over the gas was seen, but the potential may hide one further in. The layer moved by up to 0.3 Å in that relaxation, so a point further in may lie higher.", "rates": {"about": "By transition-state theory, at kT/h over the highest in free energy of the top and the two sides, with no tunnelling, diffusion or count of equivalent paths. Where two fragments meet, a constant is per site, and is to be multiplied by both coverages. The adsorbate's atoms vibrate harmonically on a rigid slab, with imaginary modes and those under 50 cm⁻¹ raised to that, which understates the entropy of what is loosely bound. They leave out the layer's own vibrations and the entropy of its arrangements. The products apart have no energy here, so no rise to them is counted.", "°C": [200, 300, 400], "forward": {"rev-vdW-DF2_zero_point_change_to_the_top_eV": -0.2, "rev-vdW-DF2_prefactor_over_the_top_at_300_°C_per_s": "4.1e+12", "log10_rate_constant_per_s": {"rev-vdW-DF2": [-9.1, -5.3, -2.5], "r²SCAN+rVV10": [-6.3, -3.0, -0.6], "optB88-vdW": [-12.3, -7.9, -4.8], "RPBE": [-21.0, -15.1, -10.9], "range": [14.7, 12.1, 10.3], "range_without_RPBE": [6.0, 4.9, 4.2]}}, "from_the_gas": {"about": "Of an ideal gas that is trapped at every collision, and then either leaves or takes this step, on 15 sites a nm². It assumes a free way to where the path begins, which may be a ready hole in the layer, so the real chance may be orders of magnitude lower.", "collisions_per_site_and_s_at_10_Pa": [3800.0, 3400.0, 3200.0], "log10_chance_per_collision_if_the_way_in_is_free": {"rev-vdW-DF2": [-13.7, -12.3, -11.3], "r²SCAN+rVV10": [-4.4, -4.7, -4.8], "optB88-vdW": [-14.4, -12.9, -11.7], "RPBE": [-51.2, -43.2, -37.6], "range": [46.8, 38.5, 32.8], "range_without_RPBE": [10.0, 8.2, 6.9]}}}, "in_rev-vdW-DF2": {"apart": {"Ir(hfac)(CO)2*": "Ir to 1 Ir; C to 1 Ir; Ir to a spectator's O"}, "along_the_path": {"before": {"eV_against_the_top_on_the_structures_mesh": -1.46, "parting_C8–H9_Å": 1.1, "bonded": "Ir to 3 Ir; C to 1 Ir (×3); C to 2 Ir"}, "top": {"eV_against_the_top_on_the_structures_mesh": 0.0, "parting_C8–H9_Å": 1.58, "bonded": "Ir to 2 Ir; C to 2 Ir; H to 1 Ir; C to 1 Ir"}, "after": {"eV_against_the_top_on_the_structures_mesh": -0.3, "parting_C8–H9_Å": 2.32, "bonded": "Ir to 2 Ir; C to 2 Ir; H to 1 Ir; C to 1 Ir"}}, "at_the_top": {"bonds_to_the_slab_Å": {"Ir1–Ir(s)": [2.75, 2.94], "C8–Ir(s)": [2.07, 2.15], "H9–Ir(s)": [1.67], "C10–Ir(s)": [2.17]}, "own_bonds_Å": {"Ir1–C2": 1.85, "C2–O3": 1.15, "Ir1–C4": 1.88, "C4–O5": 1.14, "Ir1–O6": 2.19, "O6–C7": 1.27, "C7–C8": 1.45, "C8–C10": 1.49, "Ir1–O11": 2.18, "C10–O11": 1.32, "C10–C12": 1.54, "C12–F13": 1.35, "C12–F14": 1.35, "C12–F15": 1.34, "C7–C16": 1.55, "C16–F17": 1.36, "C16–F18": 1.34, "C16–F19": 1.34}, "bader_charge_e": -0.0, "bader_charges_e": {"Ir1": 0.8, "C2": 1.04, "O3": -1.04, "C4": 1.07, "O5": -1.03, "O6": -1.07, "C7": 0.81, "C8": -0.22, "C10": 0.64, "O11": -0.98, "C12": 1.8, "F13": -0.61, "F14": -0.63, "F15": -0.62, "C16": 1.82, "F17": -0.59, "F18": -0.63, "F19": -0.62}, "work_function_eV": {"the_layer_alone": 6.82, "with_it": 6.43}, "wavenumbers_cm-1": "891i 38 49 53 59 65 71 75 81 87 93 104 121 126 147 155 187 216 225 251 277 292 346 392 419 433 456 463 470 478 490 492 511 533 565 571 577 601 618 640 671 719 786 826 1022 1051 1092 1106 1129 1160 1174 1216 1260 1393 1907 2039 2085", "to_the_nearest_spectators_Å": ["O3–O(l) 2.72", "C2–O(l) 2.73", "C7–O(l) 2.83"], "structure_Å": "Ir1 0.00 0.00 1.30; C2 0.36 -1.77 1.73; O3 0.70 -2.74 2.23; C4 1.35 0.41 2.54; O5 2.09 0.71 3.35; O6 -0.13 2.19 1.33; C7 -1.26 2.65 1.67; C8 -2.50 1.93 1.44; H9 -3.80 2.82 1.56; C10 -2.70 0.64 2.16; O11 -1.63 0.12 2.74; C12 -3.99 0.35 2.96; F13 -3.83 0.81 4.22; F14 -5.06 0.98 2.43; F15 -4.24 -0.96 3.01; C16 -1.20 3.81 2.69; F17 -1.17 3.22 3.91; F18 -2.27 4.62 2.66; F19 -0.09 4.54 2.54; Ir(s) 1.73 -0.11 -0.83; Ir(s) -2.63 0.33 0.01; Ir(s) -3.42 3.03 -0.05; O(l) 1.55 -4.35 0.21; O(l) -1.66 -3.54 1.27; O(l) -1.03 4.88 -0.06"}}, "notes": ["Ir(hfac)(CO)2* is bound differently on the clean face (Ir to 5 Ir; C to 1 Ir (×4); O to 1 Ir), so the two faces' values are of unlike states.", "The two faces' tops are bound in unlike ways, so their difference includes a change of path.", "In RPBE the reactant lies above the free molecule at this structure, so barriers and rates from that state mean little there."], "doubts": ["Some of these results are doubtful; see the notes after them."], "notes_on_the_results": {"doubts": ["In rev-vdW-DF2 1 of 4 starts of Ir(hfac)(CO)2* on the clean face didn't stay as they were. The lowest of those became Ir(hfac)(CO)* + CO*, 0.40 eV below the given state, which may be short-lived."]}, "run_times": ["a search for a fragment's layers with the learned potential PET-MAD (158 atoms): 4,424 s on 16 vCPUs (AMD EPYC).", "anneals by molecular dynamics, and relaxations with a learned potential, and not DFT (134 atoms): 85 s on one shared H100.", "relaxations with a learned potential, and not DFT (134 atoms): 1 s on one shared H100.", "rev-vdW-DF2 relaxation of a slab in our DFT code, 4 runs (134 atoms): 183 to 268 s each on 16 vCPUs (AMD EPYC, Intel Xeon).", "rev-vdW-DF2 single point on a slab in our DFT code, with a search for lower electronic states, 4 runs (134 to 153 atoms): 111 to 935 s each on 16 vCPUs (AMD EPYC, Intel Xeon).", "a search for a fragment's poses with the learned potential PET-MAD (139 atoms): 3,022 s on 16 vCPUs (AMD EPYC).", "a search for a step's saddles with the learned potential PET-MAD, 3 runs (139 to 153 atoms): 2,935 to 4,109 s each on 16 vCPUs (AMD EPYC, Intel Xeon).", "a search for a fragment's poses among spectators with the learned potential PET-MAD (153 atoms): 1,651 s on 16 vCPUs (AMD EPYC).", "rev-vdW-DF2 search for a saddle and its ends in our DFT code, with the learned potential PET-MAD choosing the steps, 3 runs (153 atoms): 2,060 to 4,257 s each on 16 vCPUs (AMD EPYC).", "r²SCAN+rVV10 single point on a slab in our DFT code, with a search for lower electronic states, 2 runs (134 to 153 atoms): 559 to 823 s each on 16 vCPUs (AMD EPYC, Intel Xeon).", "optB88-vdW single point on a slab in our DFT code, with a search for lower electronic states, 2 runs (134 to 153 atoms): 116 to 332 s each on 16 vCPUs (AMD EPYC, Intel Xeon).", "RPBE single point on a slab in our DFT code, with a search for lower electronic states, 2 runs (134 to 153 atoms): 224 to 255 s each on 16 vCPUs (AMD EPYC, Intel Xeon).", "rev-vdW-DF2 force constants of an adsorbate by finite differences in our DFT code, 4 runs (153 atoms): 1,104 to 2,712 s each on 16 vCPUs (AMD EPYC, Intel Xeon)."]}